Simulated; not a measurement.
{"formula": "CdGa2SnAs4", "space_group": "I-42m", "property": "barrier to an ion's migration", "of": {"ion": "Cd", "charge": 2, "mechanism": "interstitial", "path": "the easiest"}, "method": {"name": "r²SCAN+rVV10 in a supercell, on paths from nudged elastic bands in the learned potential PET-MAD", "program": "The DFT code, with UPET 0.3.1 and ASE 3.30 for the paths", "known_error": "For insulators' own interstitials we have compared only four barriers with measurements, and plain r²SCAN was 0.2 to 0.4 eV too low for F in three fluorites, and 0.06 for Ag in AgBr."}, "notes": ["The barrier is the least energy, above the lowest form of one isolated interstitial, at which the hops that were found join into an endless path. The energy to make the interstitial, its binding to other defects, and zero-point motion are left out.", "The search follows a limited number of forms and hops, and can miss a lower path.", "Fixed settings of the search for hops, unless a run says otherwise: BFGS relaxes the defect's forms to 0.015 eV/Å or for 150 steps, whichever comes first. Each hop is first relaxed halfway along, in up to 5 of the roomiest ways past the atoms in between. Only hops that may bear on a barrier, and a few more, get a band, by one of those ways. Another way gets one only if its middle lies below that band's top, so a lower way can be missed. A band starts with 5 to 9 images between its ends, and has springs of 1 eV/Å² and the improved tangent. FIRE moves it to 0.3 eV/Å or for 25 steps, and then, with its top image climbing and looser limits for the others, to 0.04 eV/Å or for 80 steps. A band that passes a resting place is split there. A top image that hasn't settled is then moved on its own, by BFGS. A hop is given up if its ends relax to other places, if over 0.12 eV/Å is left on its top image, or if an atom jumps over 2.2 Å between images. In a larger cell BFGS relaxes each form and saddle to 0.01 eV/Å or for 110 steps, with a saddle kept from moving along its unstable mode, or along its band if none is found. It counts as lost there if its fastest atom's distance to one of its 4 nearest neighbours changes by over 0.3 Å. Any band still running 120 minutes into the search is stopped, and so is any relaxation at 180 minutes.", "Fixed settings of the denser bands in PET-MAD: up to 12 hops that still have no saddle, and may decide the easiest path or the barrier that was asked for, get such bands from two starts, and keep the lower. Those have 7 to 35 images between their ends, whatever number the run has set, and springs of 5 eV/Å². FIRE moves them whole for up to 250 steps, and only then do their top images climb, by BFGS. They are given up 220 minutes into the search, and in this potential the search's other two limits on time are 180 minutes longer than usual.", "Fixed settings of DFT's correction of a hop: it takes up to 10 quasi-Newton steps, which start from the potential's force constants and move no atom over 0.2 Å. They end once the next is predicted to change the energy by under 0.02 eV, or 0.06 after the last that is allowed, and that change is added. A saddle whose first forces reach 0.15 eV/Å (rms) is also tested by a step off it, if any step is left.", "The values leave out spin–orbit coupling.", "The remaining notes are on the crystal's structure and ground state.", "The ground state's two gaps alone don't show whether spin–orbit coupling has inverted the bands.", "With spin–orbit coupling a gap in r²SCAN+rVV10 is usually too narrow, unless the bands are inverted, so it needn't be nearer the real one than the gap without."], "caution": "Some of these results are doubtful; see the notes after them.", "structure": {"cell": {"a": 5.852, "c": 11.732}, "sites": [["Cd", "2a", 0, 0, 0], ["Ga", "4d", 0, 0.5, 0.25], ["Sn", "2b", 0, 0, 0.5], ["As", "8i", 0.2502, 0.2502, 0.1346]], "relaxed_in": "r²SCAN+rVV10", "starting_structure": "a calculated one from the Alexandria database"}, "values": {"barrier_eV": 0.44, "path_crosses_the_crystal": "in the ab plane", "hops_calculated_in_DFT": [{"between": "form B and form C", "length_Å": 2.53, "saddle_above_the_lowest_form_eV": 0.44}], "energy_above_the_lowest_form_eV": {"form B": 0.0, "form A": 0.06}, "neighbours_of_the_moving_ion": {"at_the_limiting_saddle": "3 As at 2.58 to 2.68 Å, 1 Cd at 2.70 Å, 1 Ga at 2.72 Å and 1 Sn at 2.86 Å", "nearest_other_atom_there": "Ga at 3.56 Å", "nearest_As_there_had_they_not_moved": "2.38 to 2.61 Å"}, "by_the_learned_potential_alone": {"barrier_without_size_correction_eV": 0.49, "energies_along_the_limiting_hop_without_size_correction_eV": [0.06, 0.18, 0.34, 0.46, 0.49, 0.32, 0.2], "limiting_hop_bows_by_Å": 0.0}}, "ground_state": {"method": "r²SCAN+rVV10", "program": "dft", "energy_above_hull_meV_per_atom": 24, "magnetic_order": "none"}, "notes_on_the_results": {"notes": ["The supercell has 64 atoms and repeats every 11.7 Å, with the crystal's lattice held. The interstitial is made by adding Cd²⁺, against a uniform background charge, so no polaron goes with it. The crystal's gap is too narrow to tell whether the interstitial keeps that charge, or passes some of it to the bands.", "The potential's own figures, the hops' lengths and the neighbours at the saddle come from structures that the learned potential PET-MAD relaxed and DFT didn't. The potential was trained on r²SCAN, and has no notion of charge.", "As the potential relaxes it in this supercell, without DFT, the interstitial can rest in several forms. Form A is at (0.00, 0.00, 0.23), with 4 As at 2.58 to 2.64 Å, 1 Cd at 2.83 Å and 4 Ga at 3.08 Å. Form B, which is 0.06 eV higher, is at (0.00, 0.50, 0.00), with 4 As at 2.69 Å, 2 Cd at 2.99 Å, 2 Ga at 3.04 Å and 2 Sn at 3.10 Å. Form C, which is 0.20 eV higher, is at (0.27, 0.27, 0.38), with 1 Cd at 2.72 Å, 2 Ga at 2.76 Å, 6 As at 2.85 to 3.06 Å and 1 Sn at 2.91 Å. Form D, which is 0.45 eV higher, is a pair of Cd atoms 2.73 Å apart, in place of one on a site of Cd.", "The potential's figures are counted from its own lowest form, which it puts 0.06 eV below the one that is lowest in r²SCAN+rVV10.", "For the lowest interstitial, the limiting saddle and the other form, DFT's energy is that of a structure which the potential relaxed and DFT didn't, since DFT's forces on it were already small.", "The barrier isn't corrected for the strain between the defect and its periodic copies, which is often worth 0.1 eV. The potential's correction, from a cell of 320 atoms (21.9 Å), wasn't applied, since not every form and saddle could be followed into that cell.", "On the potential's interstitial and saddle, r²SCAN+rVV10 found forces of 0.06 eV/Å (rms), for which the change from relaxing, under 0.02 eV, was only estimated.", "Of 17 candidate hops, the potential has a finished band for 10. The search dropped 6 of the 17 beforehand, for lying over about 5 eV halfway or for sliding to another resting place. With no correction for the cell's size, it has the limiting hop's top at 0.49 eV. The lowest hops that this calculation left to the potential are one from form A to form C, of 2.28 Å along ⟨221⟩, with its top at 0.33 eV; one from form C to form D, in which 2 atoms move together, by 1.47 and 0.90 Å, at 0.44 eV; one from form A to form D, in which 2 atoms move together, by 2.04 and 1.47 Å, at 0.45 eV.", "Joining hops into one network in all three directions takes 0.66 eV, by a calculation that rests partly on structures which only the potential relaxed.", "In the supercell the potential has 0.49 eV for the saddle that limits its own easiest path, and on the same structures, with no atom moved, a second potential, PET-OMat, has 0.34 eV.", "The remaining notes are on the crystal's structure and ground state.", "In r²SCAN+rVV10, a gap as narrow as this crystal's is often half the real one, or less."]}, "run_times": {"this_property": ["The learned potential PET-MAD, relaxations and nudged elastic bands for an interstitial's hops, then single points of the smaller cell in PET-OMat (65 atoms, at least 10 paths, minima and saddles relaxed again with 321 atoms): 8.9 min on 16 vCPUs (Intel Xeon).", "The learned potential PET-MAD, finite-difference Hessian to precondition DFT's steps, 3 runs (65 atoms): 62 to 64 s each on 4 vCPUs (AMD EPYC), summing to 3.1 min.", "r²SCAN+rVV10 single point, 3 runs (65 atoms, 4 k-points, charged cell): 11 to 15 s each on 16 vCPUs (AMD EPYC), summing to 39 s.", "Together these used 2.8 vCPU-hours."]}}